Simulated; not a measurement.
{"step": "cymene* + O* → cyclo[C(C(CH3)2)CHCHC(CH3)CHCH]* + OH*", "abbreviations": {"cymene": "p-cymene, C10H14"}, "face": "Ru(0001)", "about": "Part of a network of reactions for the thermal atomic layer deposition of Ru on itself. The slab was cut from the crystal at rev-vdW-DF2's lattice (a = 2.711, c = 4.276 Å), and is 6.4 Å thick, with its lowest 50% of atoms held. In rev-vdW-DF2's tests of this slab with Cl, CO and an adatom, a finer k-mesh than the energies' moved an energy of adsorption by up to 0.01 eV (0.5%), a wider cell (where the site was the same) by 0.01 eV (0.6%), and more held layers by 0.07 eV (3.3%), where the percentages are of those energies' mean size.", "method": "Plane-wave PAW DFT in our DFT code. rev-vdW-DF2 made the structures and vibrations, from starts that learned potentials proposed, and r²SCAN+rVV10, optB88-vdW and RPBE are single points on those structures. optB88-vdW is close kin to rev-vdW-DF2, so their agreement shows little, and RPBE has no dispersion, so it binds large fragments too weakly. A star marks what is adsorbed. Each fragment is alone in its cell on a clean face, where a film that grows is crowded and rough. Energies are electronic, with no zero-point energy unless they say so. The slab is Ru100, with its lowest 50 atoms held, in a cell of 1.59 nm² by 25 Å, with a dipole correction. Its k-mesh is 2×2 shifted for structures and 3×3 shifted for energies, which are extrapolated from a Gaussian smearing of 0.2 eV. Each energy had a search for lower electronic states. rev-vdW-DF2's also tested for a magnet, and the other methods have spin only where it found one. Wavenumbers are with the slab held still, so by the reduced mass the stretch of a bond to one of its atoms is too low, by up to about half where that atom is much the lighter. Reactants and products are each at their lowest found, and apart, from runs that aren't among those timed here. Atoms count as bonded within 1.22 times the sum of their covalent radii plus 0.1 Å, and hollows of different stacking aren't told apart.", "search": "The learned potential PET-MAD began 18 scans and 40 guesses with the bonds half made, and refined the lowest, which it also tried at 24 other places. Another learned potential climbed from 32 copies of the lowest tops. DFT tried 3 of the lowest paths, and a lower one may exist. Moves between sites and conformers are taken to be faster than the step. One calculator jumped between all these structures, which is the likely cause of any warning on its trajectory's energy.", "known_errors": ["Against 15 barriers of small molecules on Ru, Rh, Ir and NiAl, derived from measurements (three are those of functionals that match molecular beams, one of them RPBE), the mean absolute error was 0.41 eV (46% of the mean size) in rev-vdW-DF2, 0.50 (55%) in r²SCAN+rVV10, 0.35 (39%) in optB88-vdW and 0.16 (18%) in RPBE. On average rev-vdW-DF2 put the 7 from the gas 0.56 eV (77%) too low, the 5 splittings on the surface 0.29 eV (31%) too low and the 3 recombinations 0.28 eV (22%) too high. In rev-vdW-DF2, 29 differences between them of over 0.2 eV (0.87 on average) were 58% off, and 86% had the right sign. So rev-vdW-DF2 missed our pass mark (0.2 eV and 25%, with differences under 50% off and 85% right in sign). RPBE met it. Trends between faces are barely tested. No measured case had a halogen, a precursor or a large ligand, or was on Mo or a silicide.", "A random 162 steps were searched again on PET-MAD alone, about three times as hard and from another seed. In rev-vdW-DF2 its top was over 0.1 eV lower (about 14% of a typical barrier) in 24, and that much higher in 11. Only 10 of the lower ones were converged saddles that lead to the products, and those were at most 0.5 eV lower.", "As a test of the program alone, VASP made r²SCAN+rVV10 single points on the same structures for 1099 steps of smaller fragments without spin. Its barriers differed from our DFT code's by a mean 0.004 eV (0.6% of their mean size), and by at most 0.03."], "outcome": "The top is a saddle that was converged on DFT's forces, with a negative curvature along its mode. DFT relaxations from its two sides gave the structures before and after it. Those could stop at 0.05 eV/Å, so either may be a shelf and no true minimum.", "top_above_the_reactants_eV": {"rev-vdW-DF2": 1.41, "r²SCAN+rVV10": 1.58, "optB88-vdW": 1.37, "RPBE": 1.22, "range": "0.36 eV, 26% of their mean size (0.21 eV without RPBE)"}, "reaction_energy_eV": {"rev-vdW-DF2": 0.08, "r²SCAN+rVV10": 0.08, "optB88-vdW": 0.12, "RPBE": 0.28, "range": "0.20 eV, 143% of their mean size (0.04 eV without RPBE)", "signs": "agree"}, "rates": {"about": "By transition-state theory, at kT/h over the highest in free energy of the top and the two sides, with no tunnelling, diffusion or count of equivalent paths. Where two fragments meet, a constant is per site, and is to be multiplied by both coverages. The adsorbate's atoms vibrate harmonically on a rigid slab, with imaginary modes and those under 50 cm⁻¹ raised to that, which understates the entropy of what is loosely bound.", "°C": [200, 300, 400], "forward": {"rev-vdW-DF2_zero_point_change_to_the_top_eV": -0.13, "rev-vdW-DF2_prefactor_over_the_top_at_300_°C_per_s": "1.4e+13", "log10_rate_constant_per_s": {"rev-vdW-DF2": [-0.6, 1.9, 3.6], "r²SCAN+rVV10": [-2.4, 0.4, 2.4], "optB88-vdW": [-0.2, 2.2, 3.9], "RPBE": [1.4, 3.6, 5.0], "range": [3.8, 3.2, 2.6], "range_without_RPBE": [2.2, 1.8, 1.5]}}, "backward": {"rev-vdW-DF2_zero_point_change_to_the_top_eV": -0.1, "rev-vdW-DF2_prefactor_over_the_top_at_300_°C_per_s": "1.6e+13", "log10_rate_constant_per_s": {"rev-vdW-DF2": [0.1, 2.4, 4.0], "r²SCAN+rVV10": [-1.8, 0.9, 2.7], "optB88-vdW": [0.9, 3.1, 4.6], "RPBE": [4.2, 5.8, 6.9], "range": [6.0, 4.9, 4.2], "range_without_RPBE": [2.7, 2.2, 1.9]}}}, "in_rev-vdW-DF2": {"apart": {"cymene*": "C to 1 Ru (×5); H to 1 Ru", "O*": "O to 3 Ru", "cyclo[C(C(CH3)2)CHCHC(CH3)CHCH]*": "C to 1 Ru (×6)", "OH*": "O to 3 Ru"}, "along_the_path": {"before": {"eV_against_the_top_on_the_structures_mesh": -0.98, "parting_C11–H12_Å": 1.1, "forming_H12–O25_Å": 2.01, "bonded": "C to 1 Ru (×5); O to 3 Ru"}, "top": {"eV_against_the_top_on_the_structures_mesh": 0.0, "parting_C11–H12_Å": 1.46, "forming_H12–O25_Å": 1.16, "bonded": "C to 1 Ru (×5); O to 3 Ru"}, "after": {"eV_against_the_top_on_the_structures_mesh": -1.19, "parting_C11–H12_Å": 3.69, "forming_H12–O25_Å": 0.97, "bonded": "C to 1 Ru (×6); O to 3 Ru"}}, "at_the_top": {"bonds_to_the_slab_Å": {"C5–Ru(s)": [2.14], "C6–Ru(s)": [2.43], "C8–Ru(s)": [2.21], "C21–Ru(s)": [2.21], "C23–Ru(s)": [2.44], "O25–Ru(s)": [2.11, 2.11, 2.12]}, "own_bonds_Å": {"C1–C5": 1.51, "C5–C6": 1.45, "C6–C8": 1.45, "C8–C10": 1.46, "C10–C11": 1.43, "C11–C13": 1.52, "C11–C17": 1.52, "C10–C21": 1.46, "C5–C23": 1.45, "C21–C23": 1.45, "H12–O25": 1.16}, "bader_charge_e": -0.98, "bader_charges_e": {"C1": 0.03, "C5": -0.08, "C6": -0.14, "C8": -0.12, "C10": -0.02, "C11": -0.12, "C13": 0.03, "C17": 0.03, "C21": -0.12, "C23": -0.14, "O25": -0.99}, "work_function_eV": {"clean": 5.29, "with_it": 4.4}, "d_band_centre_of_the_bonded_atoms_when_clean_eV": -1.46, "largest_move_of_a_slab_atom_Å": 0.07, "wavenumbers_cm-1": "1217i 53 74 82 105 128 170 174 191 228 239 257 260 287 312 319 343 376 411 443 469 481 542 555 587 670 690 750 800 802 854 877 883 933 942 972 975 1001 1023 1044 1057 1122 1127 1130 1160 1181 1230 1283 1295 1321 1350 1351 1358 1370 1393 1403 1426 1428 1434 1435 1451 1476 2886 2903 2909 2920 2921 2946 2955 2956 2964 3006 3011 3079 3080", "structure_Å": "C1 0.00 0.00 2.97; H2 -0.20 0.12 4.05; H3 0.98 0.47 2.75; H4 0.09 -1.08 2.75; C5 -1.10 0.63 2.15; C6 -1.17 2.08 2.06; H7 -0.24 2.63 2.32; C8 -2.41 2.81 2.26; H9 -2.30 3.83 2.64; C10 -3.63 2.09 2.59; C11 -4.72 2.71 3.27; H12 -5.64 3.25 2.28; C13 -4.47 4.06 3.94; H14 -5.41 4.46 4.33; H15 -3.76 3.98 4.78; H16 -4.07 4.81 3.24; C17 -5.76 1.82 3.93; H18 -5.33 1.25 4.78; H19 -6.21 1.10 3.23; H20 -6.58 2.43 4.33; C21 -3.64 0.67 2.26; H22 -4.46 0.07 2.64; C23 -2.39 -0.03 2.06; H24 -2.40 -1.11 2.31; O25 -6.32 3.65 1.43; Ru(s) -0.89 0.51 0.02; Ru(s) -2.27 2.90 0.06; Ru(s) -3.65 0.51 0.05; Ru(s) -7.71 2.85 0.05; Ru(s) -4.99 2.88 -0.03; Ru(s) -6.33 5.24 0.05"}}, "notes": ["Whatever has over nine atoms other than H is in a wider cell than the rest. Each energy is taken against its own cell's clean slab."], "run_times": ["a search for a fragment's poses with the learned potential PET-MAD (124 atoms): 401 s on 16 vCPUs (AMD EPYC).", "a search for a step's saddles with the learned potential PET-MAD (125 atoms): 2,835 s on 16 vCPUs (AMD EPYC).", "rev-vdW-DF2 search for a saddle and its ends in our DFT code, with the learned potential PET-MAD choosing the steps, 2 runs (125 atoms): 1,937 to 2,466 s each on 16 vCPUs (AMD EPYC).", "rev-vdW-DF2 relaxation of a slab in our DFT code (100 atoms): 82 s on 16 vCPUs (AMD EPYC).", "rev-vdW-DF2 single point on a slab in our DFT code, with a search for lower electronic states, 3 runs (100 to 125 atoms): 47 to 996 s each on 16 vCPUs (AMD EPYC).", "r²SCAN+rVV10 single point on a slab in our DFT code, with a search for lower electronic states, 2 runs (100 to 125 atoms): 266 to 609 s each on 16 vCPUs (AMD EPYC).", "optB88-vdW single point on a slab in our DFT code, with a search for lower electronic states, 2 runs (100 to 125 atoms): 78 to 191 s each on 16 vCPUs (AMD EPYC).", "RPBE single point on a slab in our DFT code, with a search for lower electronic states, 2 runs (100 to 125 atoms): 54 to 120 s each on 16 vCPUs (AMD EPYC).", "searches for saddles and their ends with a learned potential, and not DFT (125 atoms): 21 s on one shared H100.", "rev-vdW-DF2 force constants of an adsorbate by finite differences in our DFT code, 5 runs (125 atoms): 1,286 to 1,562 s each on 16 vCPUs (AMD EPYC)."]}